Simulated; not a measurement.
{"formula": "CuAgZn3", "space_group": "Pnma", "property": "electric field gradients and quadrupole couplings", "method": {"name": "r²SCAN", "program": "dft", "known_error": "In our tests on 74 crystals, 83 quadrupole couplings of various elements lay typically 10% from the measured ones, and within 25% four times in five, though small ones can be far off."}, "notes": ["The gradients are for atoms at rest. Vzz is the tensor's principal value of largest size. A coupling is the size of eQVzz/h, for the isotope's tabulated quadrupole moment Q (Stone, IAEA, INDC(NDS)-0833, 2021). A site's number counts its element's sites in the structure's order."], "caution": "Some of these results are doubtful; see the notes after them.", "structure": {"cell": {"a": 5.306, "b": 4.028, "c": 13.131}, "sites": [["Cu", "4c", 0.1607, 0.25, 0.047], ["Ag", "4c", 0.0436, 0.25, 0.651], ["Zn", "4c", 0.0434, 0.25, 0.8614], ["Zn", "4c", 0.2021, 0.25, 0.2442], ["Zn", "4c", 0.173, 0.25, 0.4528]], "relaxed_in": "r²SCAN", "starting_structure": "a calculated one from the Alexandria database"}, "values": {"sites": {"Cu": {"Vzz_1e21_V_per_m2": 1.23, "asymmetry": 0.35, "Vzz_axis": "at 65° to its shortest bond (to Zn)", "isotope": "63Cu", "quadrupole_coupling_size_MHz": 6.53, "highest_NQR_line_MHz": 3.33}, "Ag": {"Vzz_1e21_V_per_m2": 1.43, "asymmetry": 0.05}, "Zn1": {"Vzz_1e21_V_per_m2": -0.81, "asymmetry": 0.07, "isotope": "67Zn", "quadrupole_coupling_size_MHz": 2.39, "highest_NQR_line_MHz": 0.716}, "Zn2": {"Vzz_1e21_V_per_m2": 0.78, "asymmetry": 0.88, "isotope": "67Zn", "quadrupole_coupling_size_MHz": 2.29, "highest_NQR_line_MHz": 0.619}, "Zn3": {"Vzz_1e21_V_per_m2": -1.57, "asymmetry": 0.64, "isotope": "67Zn", "quadrupole_coupling_size_MHz": 4.63, "highest_NQR_line_MHz": 1.3}}}, "ground_state": {"method": "r²SCAN", "program": "dft", "energy_above_hull_meV_per_atom": 55, "magnetic_order": "none"}, "notes_on_the_results": {"notes": ["At Cu, a coarser mesh of k-points changes the gradient by 7%.", "By Löwdin's projections, Cu's d orbitals hold 9.83 electrons, and dxy + dx²−y² − (dxz + dyz)/2 − dz² is 0.00, with z along the axis of Vzz. These counts move charge from anions to cations, so they compare only between sites with like neighbours, and to about 0.03 electron. A positive imbalance makes Vzz more positive, but uneven p orbitals, which aren't counted, often outweigh it.", "At Ag, Zn1, Zn2 and Zn3, a coarser mesh of k-points may change the gradient by up to a quarter, or by 0.04 × 10²¹ V/m² where it is small.", "Where the asymmetry is near 1, Vzz's sign and axis say little."]}, "run_times": {"this_property": ["r²SCAN single point with electric field gradients, 2 runs (20 atoms): 30 s (324 k-points) and 91 s (648 k-points) on 16 vCPUs (Intel Xeon).", "r²SCAN single point (20 atoms, 324 k-points): 67 s on 16 vCPUs (Intel Xeon).", "Together these used 50 vCPU-minutes."]}}